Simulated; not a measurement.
{"formula": "Ag", "space_group": "P6_3/mmc", "property": "dilute substitutional solute", "of": {"solute": "Se"}, "method": {"name": "r²SCAN supercell, relaxed in a fixed cell and corrected for its strain", "program": "dft", "known_error": "In pure non-magnetic metals, plain r²SCAN missed 22 measured heats of solution by 0.13 eV on average and up to 0.5, 32 changes of volume by 0.6 Å³ and up to 3.8, with transition metals' the worst, and 18 bindings with a vacancy by 0.07 eV and up to 0.2, and all three heats at saturation were 0.3 to 0.7 eV too high."}, "notes": ["One atom of Se took the place of one of Ag in a supercell of 48 atoms that repeats every 9.5 Å, and the atoms were relaxed in the fixed cell. Each of two unlike sites was calculated.", "An element's sites are numbered in the order in which the structure lists them."], "values": {"replaces": "Ag", "site": ["Ag", "2a", 0, 0, 0], "heat_of_solution_from_its_element_eV": 0.02, "heat_of_solution_at_saturation_eV": 0.42, "change_of_volume_Å3_per_solute_atom": 4.8}, "structure": {"cell": {"a": 2.9, "c": 9.504}, "sites": [["Ag", "2a", 0, 0, 0], ["Ag", "2c", "1/3", "2/3", 0.25]], "relaxed_in": "r²SCAN", "starting_structure": "a calculated one from the Materials Project"}, "ground_state": {"method": "r²SCAN", "program": "dft", "energy_above_hull_meV_per_atom": 0, "magnetic_order": "none"}, "notes_on_the_results": {"notes": ["Its heat of solution on Ag1 is 0.02 eV, counted from trigonal Se (space group P3_121). The heat would be 0.03 eV on Ag2. At saturation the heat on Ag1 is 0.42 eV, with a chemical potential, counted from the element at 0 K, of −0.40 eV for Se, in equilibrium with elemental Ag and solid Ag₂Se from the Materials Project. The higher the heat at saturation, the less dissolves.", "With the Se on Ag1, relaxing moves the nearest atoms: 12 Ag by 0.04 Å outwards. The Se stays on the site, and as nearest neighbours has 12 Ag at 2.94 Å. By the cell's stress and the host's bulk modulus, each atom of Se would swell the crystal by 4.8 Å³, or 28% of a mean atom's volume. This state has no moments, and no run started with one on the solute.", "On Ag2 the Se would change the volume by +4.9 Å³, and has 12 Ag at 2.94 Å.", "No site between the atoms was calculated. Each cell was relaxed again after the Se had been pushed 0.3 Å off its place, so that no symmetry could hold it. That gained no more than 0.02 eV. A lower form may still have been missed. Zero-point motion and the entropy of vibrations are left out."]}, "run_times": {"this_property": ["Choice of a supercell: 4 s on 16 vCPUs (AMD EPYC).", "r²SCAN single point (4 atoms, 2,592 k-points): 12 s on 4 vCPUs (AMD EPYC).", "r²SCAN single point, 2 runs (4 atoms, 2,592 k-points): 12 s each on 4 vCPUs (AMD EPYC).", "r²SCAN single point, 4 runs (48 atoms): from 34 s (3×3×3 k-mesh, spin-polarised) to 99 s (6×6×6 k-mesh) on 16 vCPUs (AMD EPYC), summing to 4.3 min.", "r²SCAN relaxation in a fixed cell, 6 runs (48 atoms, 3×3×3 k-mesh): from 17 s (3 steps) to 91 s (5 steps) on 16 vCPUs (AMD EPYC), summing to 4.7 min.", "Together these used 2.4 vCPU-hours.", "Its runs, timed or not, include those on the perfect crystal, but not any shared ones behind its elements' energies and its competing phases."]}}